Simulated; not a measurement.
{"formula": "InSb2O4Cl", "space_group": "P4/mmm", "property": "Bader charges", "method": {"name": "r²SCAN, with Bader's analysis of the density", "program": "our DFT code", "known_error": "In our tests on over 100 crystals, our DFT code's and VASP's mean charges of an element differed by 0.01 e in the median, and by about 0.3 e at most, in perchlorates, where our DFT code's match a calculation with all the electrons."}, "notes": ["A Bader charge is not an oxidation state: in a salt it's usually smaller, and in an alloy it also counts how the atoms share the space.", "Our own script averages the atoms' charges, and gives any maximum of the density on a bond between two like atoms of a non-metal or metalloid to those atoms.", "The values leave out spin–orbit coupling.", "The remaining notes are on the crystal's structure and ground state.", "The gap of an oxide of Zn, Cd, In or tetravalent Sn in r²SCAN is often half the real one."], "values": {"mean_charges_e": {"In": 2.03, "Sb": 1.95, "O": -1.3, "Cl": -0.74}, "mean_basin_volumes_Å3": {"In": 11.4, "Sb": 17.5, "O": 12.2, "Cl": 26.0}}, "structure": {"cell": {"a": 3.721, "c": 8.759}, "sites": [["In", "1a", 0, 0, 0], ["Sb", "2h", 0.5, 0.5, 0.2749], ["O", "4i", 0, 0.5, 0.1529], ["Cl", "1b", 0, 0, 0.5]], "relaxed_in": "r²SCAN", "starting_structure": "a calculated one, made by putting other elements into a structure from the Materials Project or the Crystallography Open Database and relaxing it with the learned potential PET-OMat"}, "ground_state": {"method": "r²SCAN", "program": "our DFT code", "energy_above_hull_meV_per_atom": 16, "magnetic_order": "none"}, "run_times": {"this_property": ["Our DFT code, r²SCAN single point with Bader charges (8 atoms, 294 k-points): 12 s on 4 vCPUs (Intel Xeon)."]}}